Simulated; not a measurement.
{"formula": "TlBa2LaF8", "space_group": "I-4m2", "property": "effective masses", "method": {"name": "r²SCAN without spin–orbit coupling or phonons, as the bare bands' conductivity masses, averaged over each edge's carriers at 300 K", "program": "The DFT code and BoltzTraP2 26.3.1"}, "notes": ["A carrier's mass is the harmonic mean over directions.", "The distance to the next band is the least at one k-point, among the states within 0.1 eV of the edge.", "Spin–orbit coupling on its heavy atoms can change the masses markedly.", "Values are capped at 50 mₑ. A heavier mass is only rough, and the interpolation's noise can make it far too light.", "Coordinates of k are in the reciprocal axes of the conventional cell.", "The remaining notes are on the crystal's structure and ground state.", "Without spin–orbit coupling, the gap in r²SCAN of a halide of Tl or Pb is typically about 10% too narrow.", "With spin–orbit coupling a gap in r²SCAN is usually too narrow, so it needn't be nearer the real one than the gap without."], "caution": "Some of these results are doubtful; see the notes after them.", "structure": {"cell": {"a": 6.082, "c": 12.374}, "sites": [["Tl", "2a", 0, 0, 0], ["Ba", "2b", 0, 0, 0.5], ["Ba", "2c", 0, 0.5, 0.25], ["La", "2d", 0, 0.5, 0.75], ["F", "16j", 0.2255, 0.2563, 0.637]], "relaxed_in": "r²SCAN", "starting_structure": "a calculated one from the Alexandria database"}, "values": {"electron_mass_mₑ": 1.8, "electron_masses_by_direction_mₑ": {"in the ab plane": 1.2, "along c": 41}, "electron_density_of_states_mass_mₑ": 6.5, "effective_density_of_conduction_states_at_300_K_per_cm3": 4.2e+20, "conduction_bottom_at": "zone-boundary point k = (0.5, 0, 0.5)", "distance_to_the_next_conduction_band_eV": 0.2, "hole_mass_mₑ": 4.2, "hole_masses_by_direction_mₑ": {"in the ab plane": 2.8, "along c": "over 50"}, "hole_density_of_states_mass_mₑ": 6.9, "effective_density_of_valence_states_at_300_K_per_cm3": 4.5e+20, "valence_top_at": "zone-boundary point k = (0.5, 0.5, 0.5)", "distance_to_the_next_valence_band_eV": 1.78}, "ground_state": {"method": "r²SCAN", "program": "dft", "energy_above_hull_meV_per_atom": 32, "magnetic_order": "none"}, "notes_on_the_results": {"notes": ["Holes, whose edge lies at the zone-boundary point k = (0.5, 0.5, 0.5): 2.82 mₑ in the ab plane and 410 along c, with a harmonic mean of 4.22. Their density-of-states mass, with all bands and valleys, is 6.86 mₑ. At the edge's own wavevector, the next band lies 1.87 eV lower. Among the states within 0.1 eV of the edge, that vertical distance falls to about 1.78 eV."], "on_the_method": {"known_error": "We have no test on bands as narrow as its holes', whose masses depend strongly on the functional, and whose real carriers often hop as small polarons."}}, "run_times": {"this_property": ["r²SCAN single point with band energies, 2 runs (12 atoms, 36 k-points): 7 s (bands at 1 k-point) and 14 s (bands at 30 k-points) on 4 vCPUs (Intel Xeon).", "r²SCAN single point with band energies, 4 runs (12 atoms, 36 k-points): from 15 s (bands at 176 k-points) to 34 s (bands at 320 k-points) on 16 vCPUs (Intel Xeon), summing to 97 s.", "BoltzTraP2, band interpolation and Boltzmann transport (12 atoms, 9 bands, 355 irreducible k-points): 7 s on 4 vCPUs (AMD EPYC).", "Together these used 28 vCPU-minutes."]}}